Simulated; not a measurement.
{"formula": "CaAlTaO5", "space_group": "C2/c", "property": "point defect", "of": {"defect": "Ti on Ta's site"}, "method": {"name": "r²SCAN supercell at one k-point, searched from several starting structures in PBEsol, relaxed in VASP, given its energies by single points in our DFT code, corrected for its size, and set against HSE06's band edges", "program": "VASP 6.6.1 for the supercells' structures, with our DFT code for their energies, our DFT code for the band edges and the permittivity, and pydefect 0.10.1 for the correction", "known_error": "Twenty-four acceptors' levels were 0.26 eV from measured ones on average, and mostly too deep; formation energies were 0.5 eV off for Schottky and Frenkel pairs, nearly all in halides, and a like calculation of neutral oxygen vacancies was 0.8 eV off. All those tests but the oxygen vacancies' had VASP's energies for the supercells, and not our DFT code's. The cells weren't relaxed again in our DFT code, which would usually change the energies only slightly. A capture's relaxation and emission peak are more sensitive to that."}, "notes": ["Charges from +3 to −2 were calculated, in a supercell of 80 atoms whose images lie 10.3 Å apart. There, at one mean-value k-point, away from Γ, VASP relaxed 18 defect structures with PBEsol, and then, with r²SCAN, the best at each charge that the defect held. A relaxation stops, often at its first step in the second functional, once it is predicted to gain under 4 meV more in the first or 8 meV in the second, and that gain is counted. One that runs out of steps may have up to 50 meV left. The size correction (after Kumagai and Oba) uses a static permittivity of 12 to 55 by axis.", "Where Ti has a partly filled d or f shell, its levels are less sure, since r²SCAN misplaces such a shell.", "The remaining notes are on the crystal's structure and ground state.", "In a wide-gap oxide of Ti, V, Nb, Ta, Mo or W, the gap in r²SCAN is typically 0 to 15% below the measured edge of absorption, by our tests."], "structure": {"cell": {"a": 6.719, "b": 8.939, "c": 7.368, "beta": 114.4}, "sites": [["Ca", "4e", 0, 0.3325, 0.25], ["Al", "4e", 0, 0.6835, 0.25], ["Ta", "4a", 0, 0, 0], ["O", "4e", 0, 0.0744, 0.25], ["O", "8f", 0.1037, 0.2038, 0.6128], ["O", "8f", 0.1913, 0.4419, 0.9127]], "relaxed_in": "r²SCAN", "starting_structure": "a calculated one from the Materials Project"}, "values": {"host_band_gap_eV": 5.54, "stable_charges": [2, 1, -1, -2], "transition_levels": [{"charges": "+2/+1", "above_valence_band_eV": null, "below_conduction_band_eV": null}, {"charges": "+1/-1", "above_valence_band_eV": 1.24, "below_conduction_band_eV": 4.3}, {"charges": "-1/-2", "above_valence_band_eV": 5.19, "below_conduction_band_eV": 0.36}], "formation_energy_with_fermi_level_at_valence_band_top_eV": {"+2": null, "+1": null, "0": 1.98, "-1": 3.11, "-2": 8.3}, "formation_energy_with_fermi_level_in_mid_gap_eV": 0.34, "growth_for_these_energies": {"favours_the_defect": "most", "chemical_potentials_from_elements_at_0_K_eV": {"Ti": -7.99, "Ta": -8.53}, "in_equilibrium_with": ["the phases into which the crystal would decompose, in its place", "O₂ gas at 1000 K and 1 bar", "solid Al₂O₃ from the Materials Project", "solid CaTa₂O₆ from the Materials Project", "solid Ca₂AlTaO₆ from OQMD", "solid CaTiO₃ from the Materials Project"]}, "unpaired_electrons": {"+2": null, "+1": null, "-1": 0, "-2": 1}, "capture_of_a_carrier": {"charge_before": 0, "captures": "electron", "zero_phonon_line_eV": 4.41, "relaxation_energy_eV": 1.44, "mean_phonon_energy_meV": 60, "huang_rhys_factor": 24.1, "classical_barrier_to_nonradiative_capture_eV": 1.54, "emission_peak_if_radiative_eV": 2.97, "emission_width_at_300_K_eV": 0.76}}, "ground_state": {"method": "r²SCAN", "program": "our DFT code", "energy_above_hull_meV_per_atom": 7, "magnetic_order": "none"}, "notes_on_the_results": {"notes": ["Aligned by the mean electrostatic potential, HSE06's valence-band top lies 0.76 eV below r²SCAN's, and its conduction-band bottom 0.31 eV above r²SCAN's, whose gap is 4.47 eV with the supercell's settings. These values leave out spin–orbit coupling, which narrows the ground state's gap by 0.05 eV. Unless it is said below, a deep level stays put while those edges move, so its depth changes by that edge's shift.", "The formation energies and levels are from single points in our DFT code with r²SCAN, at the same k-point, on the structures that VASP relaxed: the perfect cell's and the defect's at charges of +3, +2, +1, 0, −1 and −2. The elements' energies are our DFT code's too, as the chemical potentials are. The structures, the spins, the orbitals that decide which states count and the relaxation that follows a capture are VASP's. So are r²SCAN's own gap and band edges above, and the energy by which the perfect crystal traps a carrier, which therefore compares only roughly with the energies here.", "The level (+1/−1) takes more than one electron at once (negative U), and there the charge 0 lies 0.11 eV higher.", "At a charge of −1, it has 6 O at 1.93 to 2.01 Å, where Ta had 6 O at 1.96 to 2.00 Å. At a charge of −2, with one unpaired electron and 76% of the atoms' spin on one Ti, it has 6 O at 1.97 to 2.09 Å, where Ta had 6 O at 1.96 to 2.00 Å. At a charge of +1, it has 6 O at 1.83 to 2.09 Å, where Ta had 6 O at 1.96 to 2.00 Å, and lies 0.3 Å off the site, and one O atom has moved 1.0 Å off its site, and two O have formed a bond of 1.50 Å. At a charge of +2, with one unpaired electron and 88% of the atoms' spin on two O, it has 5 O at 1.78 to 2.13 Å, where Ta had 6 O at 1.96 to 2.00 Å (of which 1 O is now 2.23 Å away), and lies 0.4 Å off the site, and one O atom has moved 1.1 Å off its site, and two O have formed a bond of 1.34 Å.", "These energies put the crystal 7 meV per atom above its competing phases of other formulas, which is within the functional's error, so it is taken as level with them, which narrows the chemical potentials' range or fixes them.", "At a charge of 0 the defect can capture an electron from the conduction-band bottom, which frees 4.41 eV. The atoms then move, by 3.3 amu^½ Å in mass-weighted distance, and give 1.44 eV to phonons, so the emission peaks at 2.97 eV. Of that relaxation, 0.44 eV is the correction for the cell's size, mostly for the ions' polarisation beyond it. The motion and its forces are only those within the cell. By the forces that set off that motion, the phonons' mean energy is 60 meV, and so the Huang–Rhys factor is 24. That makes the band 0.69 eV wide at half its height in the cold, and 0.76 eV at 300 K. The two states' parabolas cross 1.5 eV up, which is the classical barrier to capture without light. Any error in HSE06's gap passes into these energies. This capture is at the level (0/−1), 1.13 eV above the valence-band top and 4.41 eV below the conduction-band bottom. That isn't among the levels above, since the state at a charge of 0 misses being stable by 0.11 eV where it comes nearest. In that state, with one unpaired electron and 78% of the atoms' spin on two O, it has 6 O at 1.87 to 2.02 Å, where Ta had 6 O at 1.96 to 2.00 Å. Stiff modes rule the phonons' mean energy, so the Huang–Rhys factor is a lower bound. This isn't the light of a transition within Ti's own d or f shells, which wasn't calculated. The electron is taken from its band's edge, though by this method it first traps itself in this crystal, by 0.36 eV, which would lower the zero-phonon line by as much. In our tests in GaN, this method's emission peaks were 0.15 to 0.9 eV too low.", "O₂ is taken as no richer than at 1000 K and 1 bar, and all else is at 0 K. With the Fermi level near enough to the valence-band top, or less than 2.43 eV below the conduction-band bottom, its energy is below zero, so it would form until it had pushed the Fermi level back.", "By this method, the last hole at a charge of +2 is bound hardly more deeply, if at all, than one that traps itself in the perfect crystal, which gains 1.01 eV with its self-interaction avoided. So it may belong or pass to the host, and that charge may not be stable. By this method, the last electron at a charge of −2 is bound hardly more deeply, if at all, than one that traps itself in the perfect crystal, which gains 0.36 eV with its self-interaction avoided. So it may belong or pass to the host, and that charge may not be stable. This Ti has no valence electron left to give once the defect's charge is −1, so at +1 the further holes are on the host's atoms. Only the nearest neighbours are listed, so longer bonds may be left out. In such a compound of Ta, HSE06's gap may be too wide as well as too narrow, and the levels' depths err with it. The edges' error also passes into the formation energies of charged states, and of those with a shallow or localised carrier.", "With two or more holes, this defect may have a lower structure than the search found, since two O atoms can then bond, and not every pair was tried. So the values that this is likeliest to change aren't given, and the others are for the structures that were found."]}, "run_times": {"this_property": ["Our DFT code, r²SCAN single point (16 atoms, 48 k-points): 11 s on 4 vCPUs (Intel Xeon Platinum 8488C).", "Our DFT code, HSE06 single point with band energies (16 atoms, 30 k-points, bands at 2 k-points): 37 s on 16 vCPUs (AMD EPYC).", "Our DFT code, r²SCAN single point with band energies (16 atoms, 96 k-points, bands at 4 k-points): 16 s on 4 vCPUs (AMD EPYC).", "Our DFT code, r²SCAN DFPT Γ-point phonons, permittivity and Born charges with their ground state (16 atoms, 48 k-points, further k-points of its own for the field's response): 32 s on 16 vCPUs (AMD EPYC).", "pydefect, finite-size charge corrections, 22 runs: 2 to 3 s each on 4 vCPUs (AMD EPYC), summing to 61 s.", "Our DFT code, r²SCAN single point, 7 runs (80 atoms, 1 k-point): from 21 s (charged cell) to 3.0 min (spin-polarised) on 4 vCPUs (Intel Xeon), summing to 9.2 min.", "Its runs, timed or not, include those on the perfect crystal, and any on an element, but not those behind its hull of competing phases."]}}